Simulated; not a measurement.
{"formula": "ScAm2NbO6", "space_group": "P2_1/c", "property": "altermagnetism and spin splitting", "method": {"name": "r²SCAN", "program": "dft", "known_error": "Its classing of a given order agreed with a second analysis for all 137 antiferromagnets in our tests, so it is as sure as the calculated order and structure."}, "notes": ["The values leave out spin–orbit coupling.", "The remaining notes are on the crystal's structure and ground state.", "Rough estimates, from structures that learned potentials relaxed, put some other structures of this formula higher, and DFT didn't calculate them.", "Nearly all the compounds of Am from which the hull is built are copies of like elements' compounds, so a missing competing phase is likelier than usual.", "A partly filled 5f shell has several states in r²SCAN, and a calculation can end in one that is up to 0.1 eV per atom above the lowest, with another gap and another ranking of the magnetic orders. In our tests against measurement, r²SCAN bound trivalent americium too weakly, by about 0.8 eV for each Am atom, and tetravalent by 0.4. So it can make americium divalent where it really isn't.", "The moments on americium are the spins alone, without the orbital moment. In trivalent americium, the usual kind, the orbital moment cancels the spin, so americium may really have no moment.", "r²SCAN puts the filled 5f levels of americium too high and the empty ones too low, so the real gap may be much wider than r²SCAN's, as it was by 1.5 to 2 eV in our tests of three dioxides.", "With spin–orbit coupling a gap in r²SCAN is usually too narrow, so it needn't be nearer the real one than the gap without.", "r²SCAN can choose the wrong magnetic order, or give one to a crystal that really has none."], "structure": {"cell": {"a": 5.643, "b": 5.742, "c": 9.794, "beta": 125.11}, "sites": [["Sc", "2a", 0, 0, 0], ["Am", "4e", 0.264, 0.0502, 0.7504], ["Nb", "2d", 0.5, 0, 0.5], ["O", "4e", 0.1699, 0.0183, 0.2554], ["O", "4e", 0.26, 0.7069, 0.0442], ["O", "4e", 0.3422, 0.218, 0.0476]], "relaxed_in": "r²SCAN", "starting_structure": "a guess, made by putting other elements into another crystal's structure, with its cell estimated from like compounds, by learned potentials and a fit to DFT's volumes"}, "values": {"is_altermagnet": false, "largest_spin_moment_within_a_sphere_μB": 5.99, "best_other_order_less_best_altermagnet_meV_per_magnetic_atom": -21}, "ground_state": {"method": "r²SCAN", "program": "dft", "energy_above_hull_meV_per_atom": 0, "magnetic_order": "antiferromagnetic"}, "notes_on_the_results": {"notes": ["In the calculated order, spins are opposed in all of the Am–Am pairs at 3.92 Å and in all at 4.05 Å. The real crystal's pattern can be another.", "It isn't an altermagnet, since an inversion takes one spin's atoms to the other's, which makes the two spins' bands the same at every k-point. Of the orders that were searched, the best altermagnet lies 21 meV per Am higher. That compares the best order of each sort on the structure and k-points of the search's rougher runs, and so leaves out what each gains by relaxing."]}}